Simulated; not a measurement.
{"material": "amorphous AlN", "defect": "Fe in place of Al", "method": "These results are calculated by density functional theory, in the hybrid HSE06 unless a key names another functional. The film is modelled by 6 periodic cells, with no surface, which were chosen from 12 for a low energy and a wide gap. First the learned potential PET-MAD-S 1.6 quenched them from the melt at about 100 K/ps, with springs to keep hot anions from pairing. r²SCAN then aged each by keeping whichever of over 100 local disturbances lowered it, and r²SCAN+rVV10 relaxed it to zero stress. Plain r²SCAN then relaxed its atoms once more. Each site is a random Al atom of a cell. The film only relaxes about the defect, and isn't melted or annealed with it, so an impurity that was there during growth may be bonded otherwise. Our plane-wave PAW DFT code relaxed each charge at fixed volume and spin, first in r²SCAN (500 eV) from distorted starts and from the neighbouring charges' structures, and then in HSE06 (450 eV) from the best of those, at the k-point (¼, ¼, ¼), with Γ too for the band edges. Spin–orbit coupling and zero-point motion are left out. Charged cells have Kumagai and Oba's correction, and vertical levels that of Gake et al., both in our own code, with the film's dielectric constants from perturbation theory in r²SCAN, at Γ in one to three of its cells.", "known_error": "In our tests, mostly on vacancies, H and main-group guests in oxides and nitrides, a site's thermodynamic level in HSE06 moved by 0.05 eV in VASP at the same structures (root mean square), by 0.2 in a cell four times as large, and by 0.2 with 60% more starts, which moved a mean of six sites by 0.1. Most hardly moved, and a few by 1 eV or more. Those starts moved HSE06's vertical levels by 0.4 eV, and formation energies in both HSE06 and r²SCAN by 0.2, apart from two sites in Si₃N₄. Where we compared them, HSE06's gaps of such cells lay from about 1.5 eV under measured ones (SiO₂ and AlN) to about 1 over (Nb₂O₅), so whether a level near an edge is in a real film's gap isn't settled.", "check_against_measurements": "We found no measured level of an identified defect in an amorphous nitride. In HSE06, eleven vertical levels in amorphous oxides were 0.9 eV from measured absorption, photoemission and detrapping energies (root mean square), which misses our bar of 0.6, though an absorption also has the attraction that these leave out. The error in a change was 1.2 eV, against 2.1 for predicting none. HSE06's thermodynamic levels in two silicate glasses failed against redox potentials in melts: under 80% of pairs were in order, and changes were worse than predicting none. A melt compensates each charge and these cells don't, and the errors follow the defect's charge, by about 1 eV for each unit.", "definitions": "A level is the Fermi level at which two relaxed charges are equal in energy, whatever barrier lies between them. A vertical level keeps the atoms of its first charge, and has no attraction between electron and hole. Each method's edges are its own highest filled and lowest empty levels of the same cell with nothing added. They can be tail states, and they and the film's own traps can lie on the miscoordinated atoms that a fast quench leaves. U is the level at which a charge gains an electron less that at which it loses one. It is given only at sites where every carrier is on or beside the defect, and the spin on the Fe changes in both steps with no bond between anions made or broken, so its mean needn't be the difference of the mean levels. A carrier counts as spread if under about half of it lies in a sphere of 15 atoms' volume. So small a cell can't hold a shallow, hydrogen-like state. A state with no unpaired electron is spin-restricted. Each method has its own state of each charge, which is the lowest that it found, except that one with a spread carrier has to be 0.7 eV lower to count, and one with a carrier trapped elsewhere 0.5 eV. Charges that weren't tried can be lower, as the film itself can trap further carriers. A bond is any contact within 0.45 Å of the covalent radii's sum that no third atom bridges at over 80°. Formation energies have the Fermi level at the method's own valence edge, and exchange atoms with bcc Fe and fcc Al. They leave out what the glass itself gained, where undoing the defect shows a gain. If the Fe held all the change, its formal valence would be the charge plus 3. An atom's spin or share is that in its Voronoi cell.", "charges_tried": ["+1", "0", "−1", "−2"], "site": "2 of 6", "place_angstrom": [8.74, 3.0, 1.98], "bonds_of_the_Al_that_was_there_in_r2scan": "N at 1.81, N at 1.88, N at 1.88, N at 1.93 Å", "the_host_cells_atoms_by_number_of_bonds_in_r2scan": {"Al": {"4": 53, "5": 1}, "N": {"3": 3, "4": 47, "5": 4}}, "structure_before_relaxing_made_from_the_r2scan_host": {"lattice_angstrom": [[10.742, 0.172, 0.075], [0.171, 10.471, 0.019], [0.075, 0.019, 10.5]], "positions_angstrom": {"Al1": [9.69, 9.72, 7.01], "Al2": [7.96, 9.55, 8.85], "Al3": [1.44, 8.72, 1.85], "Al4": [10.16, 3.33, 4.6], "Al5": [1.28, 1.57, 2.38], "Al6": [2.78, 4.2, 3.59], "Al7": [6.83, 9.28, 5.99], "Al8": [10.4, 0.65, 5.07], "Al9": [3.72, 4.51, 6.25], "Al10": [6.94, 7.58, 0.32], "Al11": [4.84, 2.05, 5.24], "Al12": [8.0, 5.12, 9.97], "Al13": [9.15, 7.67, 5.15], "Al14": [3.3, 7.26, 6.69], "Al15": [6.4, 3.87, 7.47], "Al16": [8.23, 5.8, 2.76], "Al17": [6.17, 9.57, 2.76], "Al18": [10.28, 2.61, 10.4], "Al19": [5.05, 0.64, 0.09], "Al20": [1.23, 2.84, 7.43], "Al21": [0.98, 8.17, 5.29], "Al22": [10.29, 7.04, 7.98], "Al23": [7.89, 0.33, 0.85], "Al24": [9.66, 4.16, 7.92], "Al25": [7.35, 6.65, 7.87], "Al26": [6.03, 6.6, 5.17], "Al27": [0.75, 3.98, 2.06], "Al28": [9.0, 8.18, 1.91], "Al29": [2.38, 1.64, 5.2], "Al30": [2.7, 0.1, 10.37], "Al31": [10.61, 9.78, 9.91], "Al32": [7.98, 2.14, 9.49], "Al33": [5.94, 2.25, 2.35], "Al34": [1.61, 10.34, 7.5], "Al35": [5.25, 5.43, 2.08], "Al36": [3.67, 3.27, 0.72], "Al37": [10.5, 6.81, 0.25], "Al38": [5.08, 8.67, 8.66], "Al39": [6.81, 4.18, 4.36], "Al40": [0.39, 6.34, 3.15], "Al41": [6.09, 0.75, 7.74], "Al42": [3.8, 10.45, 2.84], "Al43": [4.26, 8.19, 0.99], "Al44": [1.86, 4.78, 9.13], "Al45": [0.87, 5.23, 5.67], "Al46": [8.82, 1.64, 6.78], "Al47": [7.56, 1.15, 4.05], "Al48": [3.49, 7.35, 3.75], "Al49": [4.03, 9.53, 5.79], "Al50": [2.53, 5.95, 1.22], "Al51": [3.65, 2.29, 8.17], "Al52": [4.74, 5.85, 9.6], "Al53": [2.29, 7.85, 9.4], "N54": [0.79, 4.61, 3.87], "N55": [3.53, 5.72, 2.81], "N56": [0.39, 3.41, 9.02], "N57": [9.34, 7.14, 3.39], "N58": [7.48, 7.48, 6.11], "N59": [5.32, 9.75, 7.14], "N60": [4.55, 7.74, 5.32], "N61": [1.57, 7.81, 3.53], "N62": [0.93, 6.51, 9.1], "N63": [2.83, 3.93, 7.79], "N64": [2.39, 3.09, 2.1], "N65": [3.68, 1.76, 9.99], "N66": [10.7, 3.88, 6.39], "N67": [8.13, 2.98, 7.82], "N68": [7.93, 10.48, 7.16], "N69": [1.64, 9.71, 9.27], "N70": [3.88, 7.24, 8.48], "N71": [10.51, 8.65, 0.97], "N72": [5.34, 3.69, 1.46], "N73": [2.52, 7.71, 0.72], "N74": [2.37, 1.4, 7.1], "N75": [3.26, 4.91, 10.36], "N76": [5.11, 0.66, 1.93], "N77": [10.51, 0.79, 7.04], "N78": [9.68, 8.77, 8.57], "N79": [5.3, 2.29, 7.2], "N80": [2.29, 8.91, 6.43], "N81": [6.5, 5.85, 3.45], "N82": [7.02, 9.94, 4.32], "N83": [5.84, 4.86, 5.97], "N84": [10.11, 9.33, 5.25], "N85": [6.37, 5.2, 8.84], "N86": [0.86, 1.57, 4.19], "N87": [4.47, 8.69, 2.73], "N88": [8.46, 3.47, 0.13], "N89": [6.22, 2.47, 4.19], "N90": [2.58, 5.88, 5.79], "N91": [8.96, 5.8, 8.41], "N92": [6.87, 8.1, 9.02], "N93": [9.37, 0.86, 10.11], "N94": [3.4, 3.2, 4.99], "N95": [10.62, 6.93, 6.13], "N96": [10.56, 2.64, 1.69], "N97": [3.75, 0.51, 4.64], "N98": [8.46, 6.46, 0.81], "N99": [8.97, 1.82, 4.99], "N100": [5.36, 6.72, 0.66], "N101": [0.66, 5.66, 1.41], "N102": [6.74, 0.72, 9.64], "N103": [7.73, 1.5, 2.19], "N104": [7.48, 9.09, 1.38], "N105": [2.2, 10.48, 1.74], "N106": [8.65, 4.13, 3.47], "N107": [4.48, 9.54, 10.19], "Fe108": [8.74, 3.0, 1.98]}}, "gap_in_hse06_ev": 3.49, "gap_in_r2scan_ev": 2.74, "levels": [{"charges": "+1/0", "above_valence_edge_in_hse06_ev": 0.2, "below_conduction_edge_in_hse06_ev": 3.29, "above_valence_edge_in_r2scan_ev": 0.14}, {"charges": "0/−1", "above_valence_edge_in_hse06_ev": 2.3, "below_conduction_edge_in_hse06_ev": 1.19, "above_valence_edge_in_r2scan_ev": 1.88}, {"charges": "−1/−2", "above_valence_edge_in_hse06_ev": 3.8, "below_conduction_edge_in_hse06_ev": -0.31, "above_valence_edge_in_r2scan_ev": 3.03, "notes_on_hse06": ["Here it lies above the conduction edge, so charge −2 is at best metastable."]}], "vertical_levels": [{"from_charge": "+1", "to_charge": "0", "above_valence_edge_in_hse06_ev": 1.01, "below_conduction_edge_in_hse06_ev": 2.48}, {"from_charge": "0", "to_charge": "−1", "above_valence_edge_in_hse06_ev": 3.06, "below_conduction_edge_in_hse06_ev": 0.43}, {"from_charge": "−1", "to_charge": "0", "above_valence_edge_in_hse06_ev": 1.51, "below_conduction_edge_in_hse06_ev": 1.98}, {"from_charge": "−2", "to_charge": "−1", "above_valence_edge_in_hse06_ev": 2.75, "below_conduction_edge_in_hse06_ev": 0.74}], "u_by_charge_in_hse06_ev": {"0": 2.1, "−1": 1.5}, "states_in_hse06": [{"charge": "+1", "unpaired_electrons": 4, "carriers": "on or beside the defect", "lowest_of_the_charges_tried_at_fermi_levels": "below 0.20 eV", "formation_energy_in_r2scan_ev": 3.33, "correction_included_in_hse06_ev": 0.28, "bonds_of_the_added_Fe": "N at 1.81, N at 1.85, N at 1.91, N at 1.95 Å", "atoms_with_most_spin": [{"atom": "Fe108", "spin": 3.5}, {"atom": "N96", "spin": 0.19, "from_the_added_atom_angstrom": 1.9, "bonds": "Al at 1.83, Al at 1.83, Al at 1.90, Fe at 1.95 Å"}], "other_minima": [{"uncorrected_energy_over_this_in_hse06_ev": -0.43, "unpaired_electrons": 6, "carriers": "some trapped elsewhere in the film"}, {"uncorrected_energy_over_this_in_hse06_ev": 0.5, "unpaired_electrons": 2}], "unpaired_electrons_tried_in_either_method": [0, 2, 4, 6], "starts": {"HSE06": 3, "r²SCAN": 18}, "largest_force_ev_per_angstrom": 0.008}, {"charge": "0", "unpaired_electrons": 5, "carriers": "on or beside the defect", "lowest_of_the_charges_tried_at_fermi_levels": "above 0.20 eV and below 2.30 eV", "formation_energy_in_r2scan_ev": 3.47, "bonds_of_the_added_Fe": "N at 1.88, N at 1.95, N at 1.96, N at 2.00 Å", "atoms_with_most_spin": [{"atom": "Fe108", "spin": 4.06}, {"atom": "N103", "spin": 0.21, "from_the_added_atom_angstrom": 1.9, "bonds": "Al at 1.79, Fe at 1.88, Al at 1.90, Al at 1.96 Å"}, {"atom": "N106", "spin": 0.18, "from_the_added_atom_angstrom": 2.0, "bonds": "Al at 1.87, Fe at 1.95, Al at 2.01, Al at 2.03 Å"}, {"atom": "N96", "spin": 0.17, "from_the_added_atom_angstrom": 2.0, "bonds": "Al at 1.82, Al at 1.83, Al at 1.88, Fe at 1.96 Å"}], "unpaired_electrons_tried_in_either_method": [1, 3, 5], "starts": {"HSE06": 1, "r²SCAN": 11}, "largest_force_ev_per_angstrom": 0.015}, {"charge": "−1", "unpaired_electrons": 4, "carriers": "on or beside the defect", "lowest_of_the_charges_tried_at_fermi_levels": "above 2.30 eV", "formation_energy_in_r2scan_ev": 5.35, "correction_included_in_hse06_ev": 0.11, "bonds_of_the_added_Fe": "N at 1.96, N at 2.02, N at 2.04, N at 2.11 Å", "atoms_with_most_spin": [{"atom": "Fe108", "spin": 3.57}], "unpaired_electrons_tried_in_either_method": [0, 2, 4], "starts": {"HSE06": 1, "r²SCAN": 12}, "largest_force_ev_per_angstrom": 0.007, "relaxed_positions_of_atoms_that_moved_over_0.15_angstrom": {"N106": [8.66, 4.24, 3.77], "Fe108": [8.68, 3.16, 2.07]}}, {"charge": "−2", "unpaired_electrons": 3, "carriers": "on or beside the defect", "formation_energy_in_r2scan_ev": 8.38, "correction_included_in_hse06_ev": 0.59, "bonds_of_the_added_Fe": "N at 2.07, N at 2.09, N at 2.09, N at 2.16, Al at 2.44 Å", "atoms_with_most_spin": [{"atom": "Fe108", "spin": 3.23}, {"atom": "Al16", "spin": -0.19, "from_the_added_atom_angstrom": 2.4, "bonds": "N at 1.84, N at 1.87, N at 1.89, Fe at 2.44 Å"}], "other_minima": [{"uncorrected_energy_over_this_in_hse06_ev": -0.03, "unpaired_electrons": 5, "carriers": "some trapped elsewhere in the film"}], "unpaired_electrons_tried_in_either_method": [1, 3, 5], "starts": {"HSE06": 2, "r²SCAN": 15}, "largest_force_ev_per_angstrom": 0.03, "relaxed_positions_of_atoms_that_moved_over_0.15_angstrom": {"Al16": [8.27, 5.66, 2.91], "Al23": [8.02, 0.34, 0.95], "N98": [8.55, 6.62, 0.59], "N106": [8.62, 4.21, 3.99], "Fe108": [8.63, 3.4, 2.06]}}]}